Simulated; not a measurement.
{"formula": "In2ZrF11", "space_group": "Ibam", "property": "infrared spectrum", "method": {"name": "r²SCAN, from the harmonic vibrations at Γ and the Born charges, with those charges from Berry phases, and with the electronic permittivity in HSE06", "program": "dft", "known_error": "In our tests of r²SCAN on 200 measured infrared and Raman lines of 41 crystals, half of the frequencies were within 1.6% and nine in ten within 7%, soft ones worst, but no intensity was compared with a measurement; none of those tests was on a magnet."}, "notes": ["In our tests HSE06's electronic permittivity was 5% below the measured one in MnO, and 7 to 25% below PBEsol+U's in four oxides.", "By symmetry, the optical modes are 10Ag + 11B1g + 9B2g + 9B3g, seen in Raman spectra alone; 9B1u + 12B2u + 12B3u, seen in infrared spectra alone; and 9Au, seen in neither.", "Only a few kinds of bond are examined in naming a mode's motion, so it may also stretch others.", "The lines are at their harmonic, transverse frequencies, and a negative one is imaginary. Stability away from Γ wasn't calculated. Intensities are areas, averaged over directions and for a mole of the formula as it's written. A relative one has the largest as 100, and is null where symmetry forbids the line. Brackets give the direction of the field that is absorbed. Only the main shares of the kinetic energy are given.", "The remaining notes are on the crystal's structure and ground state.", "Where the moments lie on non-metals, the gap in r²SCAN can be far narrower than a hybrid functional's.", "r²SCAN can choose the wrong magnetic order, or give one to a crystal that really has none."], "caution": "Some of these results are doubtful; see the notes after them.", "values": {"infrared_active_lines": 33, "strongest_line_cm-1": null, "as_calculated_for_the_unstable_structure": {"strongest_line_cm-1": 465, "its_intensity_km_per_mol": 923, "total_intensity_km_per_mol": 5241, "highest_polar_longitudinal_frequency_cm-1": 631, "lines": [{"frequency_cm-1": -41, "symmetry": "B3g", "relative_intensity": null, "raman_active": true, "kinetic_energy": "F 88%"}, {"frequency_cm-1": 20, "symmetry": "Au", "relative_intensity": null, "raman_active": false, "kinetic_energy": "F 93%"}, {"frequency_cm-1": 31, "symmetry": "B1u (∥ c)", "relative_intensity": 0, "raman_active": false, "kinetic_energy": "F 100%"}, {"frequency_cm-1": 51, "symmetry": "B2g", "relative_intensity": null, "raman_active": true, "kinetic_energy": "F 50%, In 34%, Zr 16%"}, {"frequency_cm-1": 71, "symmetry": "B3g", "relative_intensity": null, "raman_active": true, "kinetic_energy": "F 90%"}, {"frequency_cm-1": 74, "symmetry": "B2u (∥ b)", "relative_intensity": 14, "raman_active": false, "kinetic_energy": "In 49%, F 46%"}, {"frequency_cm-1": 79, "symmetry": "Au", "relative_intensity": null, "raman_active": false, "kinetic_energy": "F 81%, In 19%"}, {"frequency_cm-1": 85, "symmetry": "Ag", "relative_intensity": null, "raman_active": true, "kinetic_energy": "F 68%, In 32%"}, {"frequency_cm-1": 85, "symmetry": "B1u (∥ c)", "relative_intensity": 0, "raman_active": false, "kinetic_energy": "F 99%"}, {"frequency_cm-1": 90, "symmetry": "B2g", "relative_intensity": null, "raman_active": true, "kinetic_energy": "F 98%"}, {"frequency_cm-1": 94, "symmetry": "B1g", "relative_intensity": null, "raman_active": true, "kinetic_energy": "In 51%, Zr 29%, F 19%"}, {"frequency_cm-1": 97, "symmetry": "B3u (∥ a)", "relative_intensity": 2, "raman_active": false, "kinetic_energy": "In 60%, F 30%"}, {"frequency_cm-1": 106, "symmetry": "Ag", "relative_intensity": null, "raman_active": true, "kinetic_energy": "In 51%, F 49%"}, {"frequency_cm-1": 110, "symmetry": "B3g", "relative_intensity": null, "raman_active": true, "kinetic_energy": "In 40%, F 35%, Zr 26%"}, {"frequency_cm-1": 118, "symmetry": "Au", "relative_intensity": null, "raman_active": false, "kinetic_energy": "F 100%"}, {"frequency_cm-1": 122, "symmetry": "B3u (∥ a)", "relative_intensity": 7, "raman_active": false, "kinetic_energy": "F 86%"}, {"frequency_cm-1": 139, "symmetry": "B1u (∥ c)", "relative_intensity": 13, "raman_active": false, "kinetic_energy": "F 91%"}, {"frequency_cm-1": 139, "symmetry": "B1g", "relative_intensity": null, "raman_active": true, "kinetic_energy": "F 94%"}, {"frequency_cm-1": 142, "symmetry": "B2g", "relative_intensity": null, "raman_active": true, "kinetic_energy": "F 68%, Zr 17%, In 16%"}, {"frequency_cm-1": 152, "symmetry": "B2u (∥ b)", "relative_intensity": 9, "raman_active": false, "kinetic_energy": "F 98%"}, {"frequency_cm-1": 153, "symmetry": "B3g", "relative_intensity": null, "raman_active": true, "kinetic_energy": "F 72%, In 24%"}, {"frequency_cm-1": 158, "symmetry": "Ag", "relative_intensity": null, "raman_active": true, "kinetic_energy": "In 72%, F 28%"}, {"frequency_cm-1": 161, "symmetry": "B1u (∥ c)", "relative_intensity": 2, "raman_active": false, "kinetic_energy": "F 95%"}, {"frequency_cm-1": 170, "symmetry": "B1g", "relative_intensity": null, "raman_active": true, "kinetic_energy": "F 98%"}, {"frequency_cm-1": 170, "symmetry": "B2g", "relative_intensity": null, "raman_active": true, "kinetic_energy": "F 72%, In 20%"}, {"frequency_cm-1": 171, "symmetry": "B3u (∥ a)", "relative_intensity": 7, "raman_active": false, "kinetic_energy": "F 77%, In 19%"}, {"frequency_cm-1": 179, "symmetry": "Au", "relative_intensity": null, "raman_active": false, "kinetic_energy": "F 56%, In 44%"}, {"frequency_cm-1": 186, "symmetry": "B3u (∥ a)", "relative_intensity": 15, "raman_active": false, "kinetic_energy": "F 74%, In 26%"}, {"frequency_cm-1": 192, "symmetry": "B2u (∥ b)", "relative_intensity": 2, "raman_active": false, "kinetic_energy": "F 70%, In 30%"}, {"frequency_cm-1": 195, "symmetry": "B1g", "relative_intensity": null, "raman_active": true, "kinetic_energy": "In 58%, F 37%"}, {"frequency_cm-1": 197, "symmetry": "Ag", "relative_intensity": null, "raman_active": true, "kinetic_energy": "F 74%, In 26%"}, {"frequency_cm-1": 208, "symmetry": "B1u (∥ c)", "relative_intensity": 36, "raman_active": false, "kinetic_energy": "F 80%"}, {"frequency_cm-1": 210, "symmetry": "Au", "relative_intensity": null, "raman_active": false, "kinetic_energy": "F 78%, In 22%"}, {"frequency_cm-1": 212, "symmetry": "B2u (∥ b)", "relative_intensity": 74, "raman_active": false, "kinetic_energy": "F 80%, In 18%"}, {"frequency_cm-1": 221, "symmetry": "B1g", "relative_intensity": null, "raman_active": true, "kinetic_energy": "F 72%, In 23%"}, {"frequency_cm-1": 224, "symmetry": "B2u (∥ b)", "relative_intensity": 7, "raman_active": false, "kinetic_energy": "F 90%"}, {"frequency_cm-1": 237, "symmetry": "B3u (∥ a)", "relative_intensity": 0, "raman_active": false, "kinetic_energy": "F 93%"}, {"frequency_cm-1": 239, "symmetry": "B3g", "relative_intensity": null, "raman_active": true, "kinetic_energy": "F 93%"}, {"frequency_cm-1": 250, "symmetry": "Au", "relative_intensity": null, "raman_active": false, "kinetic_energy": "F 100%"}, {"frequency_cm-1": 251, "symmetry": "B2g", "relative_intensity": null, "raman_active": true, "kinetic_energy": "F 96%"}, {"frequency_cm-1": 254, "symmetry": "B3u (∥ a)", "relative_intensity": 5, "raman_active": false, "kinetic_energy": "F 92%", "motion": "stretches In–F"}, {"frequency_cm-1": 260, "symmetry": "B1u (∥ c)", "relative_intensity": 0, "raman_active": false, "kinetic_energy": "Zr 50%, In 28%, F 22%"}, {"frequency_cm-1": 263, "symmetry": "Ag", "relative_intensity": null, "raman_active": true, "kinetic_energy": "F 97%"}, {"frequency_cm-1": 269, "symmetry": "B3u (∥ a)", "relative_intensity": 3, "raman_active": false, "kinetic_energy": "F 85%"}, {"frequency_cm-1": 271, "symmetry": "B2g", "relative_intensity": null, "raman_active": true, "kinetic_energy": "F 98%"}, {"frequency_cm-1": 280, "symmetry": "B2u (∥ b)", "relative_intensity": 7, "raman_active": false, "kinetic_energy": "F 86%"}, {"frequency_cm-1": 296, "symmetry": "B3g", "relative_intensity": null, "raman_active": true, "kinetic_energy": "F 99%"}, {"frequency_cm-1": 297, "symmetry": "B2u (∥ b)", "relative_intensity": 3, "raman_active": false, "kinetic_energy": "F 82%", "motion": "stretches In–F"}, {"frequency_cm-1": 298, "symmetry": "B2u (∥ b)", "relative_intensity": 24, "raman_active": false, "kinetic_energy": "Zr 48%, F 37%, In 16%"}, {"frequency_cm-1": 298, "symmetry": "Ag", "relative_intensity": null, "raman_active": true, "kinetic_energy": "F 100%"}, {"frequency_cm-1": 300, "symmetry": "B1g", "relative_intensity": null, "raman_active": true, "kinetic_energy": "Zr 41%, In 35%, F 25%"}, {"frequency_cm-1": 307, "symmetry": "B1u (∥ c)", "relative_intensity": 2, "raman_active": false, "kinetic_energy": "F 82%"}, {"frequency_cm-1": 311, "symmetry": "B1g", "relative_intensity": null, "raman_active": true, "kinetic_energy": "F 91%"}, {"frequency_cm-1": 313, "symmetry": "Au", "relative_intensity": null, "raman_active": false, "kinetic_energy": "F 100%"}, {"frequency_cm-1": 322, "symmetry": "B3u (∥ a)", "relative_intensity": 32, "raman_active": false, "kinetic_energy": "Zr 47%, F 42%"}, {"frequency_cm-1": 324, "symmetry": "B3g", "relative_intensity": null, "raman_active": true, "kinetic_energy": "Zr 55%, F 31%"}, {"frequency_cm-1": 329, "symmetry": "B2u (∥ b)", "relative_intensity": 3, "raman_active": false, "kinetic_energy": "F 89%"}, {"frequency_cm-1": 336, "symmetry": "B1g", "relative_intensity": null, "raman_active": true, "kinetic_energy": "F 75%"}, {"frequency_cm-1": 336, "symmetry": "B2g", "relative_intensity": null, "raman_active": true, "kinetic_energy": "Zr 52%, F 29%, In 19%"}, {"frequency_cm-1": 339, "symmetry": "Ag", "relative_intensity": null, "raman_active": true, "kinetic_energy": "F 99%"}, {"frequency_cm-1": 340, "symmetry": "B3u (∥ a)", "relative_intensity": 0, "raman_active": false, "kinetic_energy": "F 98%"}, {"frequency_cm-1": 384, "symmetry": "B1u (∥ c)", "relative_intensity": 6, "raman_active": false, "kinetic_energy": "F 99%", "motion": "stretches In–F and Zr–F"}, {"frequency_cm-1": 387, "symmetry": "B3g", "relative_intensity": null, "raman_active": true, "kinetic_energy": "F 100%", "motion": "stretches Zr–F and In–F"}, {"frequency_cm-1": 406, "symmetry": "B2g", "relative_intensity": null, "raman_active": true, "kinetic_energy": "F 98%", "motion": "stretches In–F and Zr–F"}, {"frequency_cm-1": 416, "symmetry": "B1g", "relative_intensity": null, "raman_active": true, "kinetic_energy": "F 99%", "motion": "stretches In–F"}, {"frequency_cm-1": 436, "symmetry": "B2u (∥ b)", "relative_intensity": 7, "raman_active": false, "kinetic_energy": "F 92%", "motion": "stretches In–F"}, {"frequency_cm-1": 438, "symmetry": "Au", "relative_intensity": null, "raman_active": false, "kinetic_energy": "F 93%", "motion": "stretches In–F and Zr–F"}, {"frequency_cm-1": 441, "symmetry": "Ag", "relative_intensity": null, "raman_active": true, "kinetic_energy": "F 92%", "motion": "stretches In–F"}, {"frequency_cm-1": 460, "symmetry": "B1g", "relative_intensity": null, "raman_active": true, "kinetic_energy": "F 91%", "motion": "stretches In–F and Zr–F"}, {"frequency_cm-1": 465, "symmetry": "B1u (∥ c)", "relative_intensity": 100, "raman_active": false, "kinetic_energy": "F 93%", "motion": "stretches In–F and Zr–F"}, {"frequency_cm-1": 469, "symmetry": "B3u (∥ a)", "relative_intensity": 2, "raman_active": false, "kinetic_energy": "F 94%", "motion": "stretches In–F"}, {"frequency_cm-1": 478, "symmetry": "B2g", "relative_intensity": null, "raman_active": true, "kinetic_energy": "F 91%", "motion": "stretches Zr–F and In–F"}, {"frequency_cm-1": 479, "symmetry": "B2u (∥ b)", "relative_intensity": 62, "raman_active": false, "kinetic_energy": "F 93%", "motion": "stretches In–F and Zr–F"}, {"frequency_cm-1": 481, "symmetry": "B3g", "relative_intensity": null, "raman_active": true, "kinetic_energy": "F 93%", "motion": "stretches In–F and Zr–F"}, {"frequency_cm-1": 489, "symmetry": "B3u (∥ a)", "relative_intensity": 57, "raman_active": false, "kinetic_energy": "F 93%", "motion": "stretches In–F and Zr–F"}, {"frequency_cm-1": 500, "symmetry": "Ag", "relative_intensity": null, "raman_active": true, "kinetic_energy": "F 92%", "motion": "stretches In–F"}, {"frequency_cm-1": 544, "symmetry": "B3u (∥ a)", "relative_intensity": 31, "raman_active": false, "kinetic_energy": "F 97%", "motion": "stretches In–F"}, {"frequency_cm-1": 561, "symmetry": "B1g", "relative_intensity": null, "raman_active": true, "kinetic_energy": "F 99%", "motion": "stretches In–F"}, {"frequency_cm-1": 575, "symmetry": "B2u (∥ b)", "relative_intensity": 35, "raman_active": false, "kinetic_energy": "F 98%", "motion": "stretches In–F"}, {"frequency_cm-1": 595, "symmetry": "Au", "relative_intensity": null, "raman_active": false, "kinetic_energy": "F 100%", "motion": "stretches In–F and Zr–F"}, {"frequency_cm-1": 621, "symmetry": "Ag", "relative_intensity": null, "raman_active": true, "kinetic_energy": "F 100%", "motion": "stretches In–F and Zr–F"}]}}, "structure": {"cell": {"a": 7.8, "b": 9.807, "c": 10.315}, "sites": [["In", "8j", 0.1659, 0.3049, 0], ["Zr", "4a", 0, 0, 0.25], ["F", "4d", 0.5, 0, 0], ["F", "8j", 0.1066, 0.6899, 0], ["F", "16k", 0.0978, 0.1665, 0.1453], ["F", "16k", 0.2089, 0.0734, 0.364]], "relaxed_in": "r²SCAN", "starting_structure": "a calculated one from the Alexandria database"}, "ground_state": {"method": "r²SCAN", "program": "dft", "energy_above_hull_meV_per_atom": 81, "magnetic_order": "ferromagnetic", "kind_of_order_is_decided_in_this_method": false}, "notes_on_the_results": {"notes": ["No line or strength counts as a value, since the structure is unstable.", "The Born charges, as means over directions and each element's atoms, are 3.56 for In, 5.18 for Zr and −1.12 for F. A line's dipole needn't follow from the mean Born charges, since their principal values run from 3.03 to 4.41 for In and from −2.39 to 2.20 for F.", "An imaginary frequency means that in r²SCAN the crystal would distort along that vibration. Moving the atoms along the vibration at 41i cm⁻¹ would lower the space group to C2/c.", "The remaining notes are on the crystal's structure and ground state.", "The magnetic order is undecided, since the lowest states are too close to rank with confidence."]}, "run_times": {"this_property": ["r²SCAN finite-difference Γ-point phonons with their ground state (28 atoms, 72 k-points, spin-polarised): 12 min on 16 vCPUs (Intel Xeon).", "r²SCAN single point with Berry-phase polarisation, 25 runs (28 atoms, 5×5×5 k-mesh, spin-polarised): 22 s to 2.1 min each on 16 vCPUs (Intel Xeon), summing to 37 min.", "HSE06 single point (28 atoms, 3×3×3 k-mesh, spin-polarised): 2.1 min on 16 vCPUs (Intel Xeon).", "HSE06 DFPT permittivity and Born charges with their ground state (28 atoms, 3×3×3 k-mesh, further k-points of its own for the field's response, spin-polarised): 13 min on 32 vCPUs (Intel Xeon).", "Together these used 20 vCPU-hours."]}}